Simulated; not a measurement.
{"formula": "C17H14O3S2", "space_group": "P-1", "property": "band gap", "method": {"name": "HSE06, without phonons or spin–orbit coupling, but for the values that name the coupling", "program": "dft", "known_error": ""}, "notes": ["HSE06's band edges were sought on its k-mesh, at points where the ground state's bands lie at or near their edges, and where its own levels pointed to a narrower gap. So a place that symmetry doesn't fix is usually taken from those bands, and is only rough.", "Coordinates of k are in the reciprocal axes of the conventional cell."], "structure": {"cell": {"a": 5.454, "b": 11.68, "c": 12.248, "alpha": 113.89, "beta": 93.65, "gamma": 95.05}, "sites": [["C", "2i", 0.0084, 0.4264, 0.3394], ["C", "2i", 0.0355, 0.2876, 0.7005], ["C", "2i", 0.0502, 0.7034, 0.7222], ["C", "2i", 0.0768, 0.3847, 0.817], ["C", "2i", 0.1062, 0.2276, 0.1963], ["C", "2i", 0.1447, 0.9649, 0.8479], ["C", "2i", 0.1664, 0.7203, 0.388], ["C", "2i", 0.1884, 0.1917, 0.672], ["C", "2i", 0.2227, 0.4893, 0.323], ["C", "2i", 0.2632, 0.3852, 0.8991], ["C", "2i", 0.2552, 0.8028, 0.0747], ["C", "2i", 0.2868, 0.6261, 0.3949], ["C", "2i", 0.3197, 0.29, 0.178], ["C", "2i", 0.3781, 0.419, 0.2412], ["C", "2i", 0.3768, 0.191, 0.7532], ["C", "2i", 0.4166, 0.2892, 0.8677], ["C", "2i", 0.4779, 0.1668, 0.4301], ["H", "2i", 0.0403, 0.5405, 0.1558], ["H", "2i", 0.1139, 0.5203, 0.5976], ["H", "2i", 0.1213, 0.9563, 0.7555], ["H", "2i", 0.119, 0.7749, -0.0031], ["H", "2i", 0.1492, 0.0628, 0.9105], ["H", "2i", 0.1618, 0.1154, 0.583], ["H", "2i", 0.1609, 0.8166, 0.1544], ["H", "2i", 0.2172, 0.749, 0.7066], ["H", "2i", 0.2922, 0.4599, 0.9889], ["H", "2i", 0.3178, 0.9304, 0.8642], ["H", "2i", 0.3679, 0.891, 0.0892], ["H", "2i", 0.4377, 0.236, 0.1132], ["H", "2i", 0.4908, 0.1148, 0.7263], ["H", "2i", 0.4556, 0.5338, 0.774], ["O", "2i", 0.0622, 0.1019, 0.129], ["O", "2i", 0.3388, 0.0896, 0.3465], ["O", "2i", 0.4024, 0.7014, 0.0471], ["S", "2i", 0.2766, 0.8723, 0.4957], ["S", "2i", 0.465, 0.3315, 0.4934]], "relaxed_in": "r²SCAN+rVV10", "starting_structure": "a measured one from the Crystallography Open Database"}, "values": {"band_gap_eV": 3.65, "gap_type": "indirect", "valence_top_at": "zone-boundary point k = (0, 0, 0.5)", "conduction_bottom_at": "zone-boundary point k = (0.5, −0.5, 0.5)", "least_direct_gap_eV": 3.77, "least_direct_gap_at": "near k = (0.23, −0.4, 0.58)", "band_gap_with_spin_orbit_eV": 3.65}, "ground_state": {"method": "r²SCAN+rVV10", "program": "dft", "energy_above_hull_meV_per_atom": 215, "band_gap_eV": 2.94, "magnetic_order": "none"}, "notes_on_the_results": {"notes": ["Spin–orbit coupling doesn't change the gap in r²SCAN on this structure, and so is taken not to change HSE06's."]}, "run_times": {"this_property": ["HSE06 single point with band energies (72 atoms, 16 k-points, bands at 5 k-points): 73 s on 32 vCPUs (Intel Xeon).", "r²SCAN single point, 2 runs (72 atoms): 17 s (16 k-points) and 46 s (63 k-points) on 16 vCPUs (Intel Xeon).", "r²SCAN single point with band energies, 3 runs (72 atoms, 16 k-points): from 33 s (bands at 30 k-points) to 1.7 min (bands at 87 k-points) on 16 vCPUs (Intel Xeon), summing to 3.5 min.", "r²SCAN+SOC single point with band energies (72 atoms, 16 k-points, with a search for the band edges over many further k-points): 74 s on 16 vCPUs (Intel Xeon).", "Together these used 2.2 vCPU-hours.", "Of these, the runs added for a study of the band edges with spin–orbit coupling (methods run: r²SCAN, r²SCAN+SOC) used 92 vCPU-minutes.", "A calculation may also rest on runs that weren't added for it."]}}